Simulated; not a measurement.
{"formula": "NiHfAsO6", "space_group": "P4_2nm", "property": "orbital make-up of the electronic states", "method": {"name": "r²SCAN+U (U = 2.4 eV on Ni), with Löwdin's projections of the states", "program": "our DFT code", "known_error": "In our tests on eleven compounds of Cr to Ni, VASP's U, which acts on other orbitals than our DFT code's, gave the d states 1 to 9 points more of the valence edge, in one made the lowest empty state another band's, and moved the d states' centre up by up to 0.4 eV and the anion's p down by up to 0.6 in the five where those were compared, while another choice of orbitals often changes a share by 10 to 60% of itself."}, "notes": ["Our DFT code projects the states on free atoms' orbitals, made orthogonal by Löwdin's method, and our own script averages over energy, so counts and shares are approximate.", "A shell's centre is the mean energy of the middle 80% of its filled states, over all its element's atoms, and its marks are the means around their 10% and 90% points. Its count includes its share of the bonds, so a formally empty shell has one too.", "What a shell has below the lowest energy that is counted, as in the 2s bands of N, O and F, is left out, so its count can be short.", "Energies are from the valence-band top, and states are counted down to −12 eV, or −17 for As 4s. A shell may have gaps between its marks, so its centre is a mean and needn't be a level. Weight in a distant band can pull a mark far out, and the centre too.", "The U lowers the filled states of the shell that it acts on and raises the empty ones, so these figures depend on its size.", "The shares of the highest filled and the lowest empty state are means over any states that are degenerate with them. Those within 0.3 eV can differ, since a flatter band nearby can outweigh that state.", "The rest of the states lies in shells that aren't named, such as most elements' outer s, or in no orbital, as between the atoms. Most metals' empty p shells aren't projected on, so their neighbours' counts and shares take in part of that weight.", "These states are calculated without spin–orbit coupling, which would split Hf 5d.", "The remaining notes are on the crystal's structure and ground state.", "In our tests on oxides, the gap in r²SCAN with a U missed measured ones by 0.5 eV on average, and was about as often too wide as too narrow.", "r²SCAN+U can choose the wrong magnetic order, or give one to a crystal that really has none."], "caution": "The crystal's structure or ground state is in some doubt; see the notes after the results.", "structure": {"cell": {"a": 4.616, "c": 8.863}, "sites": [["Ni", "2a", 0, 0, 0], ["Hf", "2a", 0, 0, 0.3298], ["As", "2a", 0, 0, 0.666], ["O", "4c", 0.1794, 0.1794, 0.8268], ["O", "4c", 0.1896, 0.1896, 0.5178], ["O", "4c", 0.2139, 0.2139, 0.1658]], "relaxed_in": "r²SCAN+U (U = 2.4 eV on Ni)", "starting_structure": "a calculated one from the Alexandria database"}, "values": {"filled_shells": {"Ni 3d": {"electrons_per_atom": 8.1, "centre_eV": -3.54, "lower_mark_eV": -5.6, "upper_mark_eV": -1.4}, "Hf 5d": {"electrons_per_atom": 1.7, "centre_eV": -3.79, "lower_mark_eV": -6.7, "upper_mark_eV": -1.3}, "As 4s": {"electrons_per_atom": 0.6, "centre_eV": -9.72, "lower_mark_eV": -10.4, "upper_mark_eV": -7.5}, "As 4p": {"electrons_per_atom": 1.1, "centre_eV": -5.96, "lower_mark_eV": -6.9, "upper_mark_eV": -3.5}, "O 2p": {"electrons_per_atom": 4.9, "centre_eV": -3.03, "lower_mark_eV": -6.4, "upper_mark_eV": -0.8}}, "shares_within_0.3_eV_of_the_valence_band_top_percent": {"O 2p": 86, "Ni 3d": 11, "Hf 5d": 1, "the rest": 2}, "shares_within_0.3_eV_of_the_conduction_band_bottom_percent": {"O 2p": 62, "Ni 3d": 31, "Hf 5d": 1, "As 4p": 1, "the rest": 4}, "shares_of_the_highest_filled_state_percent": {"O 2p": 97, "Ni 3d": 2, "Hf 5d": 1, "the rest": 1}, "shares_of_the_lowest_empty_state_percent": {"O 2p": 60, "Ni 3d": 32, "Hf 5d": 2, "As 4p": 1, "the rest": 5}, "other_spins_edge_below_the_valence_band_top_eV": 0.06, "other_spins_edge_above_the_conduction_band_bottom_eV": 2.23, "top_and_bottom_have_opposite_spins": false}, "ground_state": {"method": "r²SCAN+U", "program": "our DFT code", "energy_above_hull_meV_per_atom": 156, "magnetic_order": "ferromagnetic", "kind_of_order_is_decided_in_this_method": false}, "notes_on_the_results": {"notes": ["The remaining notes are on the crystal's structure and ground state.", "The magnetic order is undecided, since the lowest states are too close to rank with confidence.", "A distortion to a lower symmetry strains the crystal by up to 1.1% and shifts atoms by up to 0.07 Å, which is averaged out in the structure that is given.", "The electrons with a U may settle in several states, and this is the lowest that a search found in this cell."]}, "run_times": {"this_property": ["Our DFT code, r²SCAN+U single point with density of states (36 atoms, 128 k-points, 504-point k-mesh for the density of states, spin-polarised): 12 min on 16 vCPUs (AMD EPYC)."]}}